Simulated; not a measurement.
{"formula": "TiSn4O10", "space_group": "P-1", "property": "Mössbauer parameters", "of": {"nucleus": "119Sn"}, "method": {"name": "r²SCAN", "program": "dft", "known_error": "In our tests its isomer shifts missed 27 measured ones by 0.12 mm/s on average, and its splittings were typically a quarter off, and too large for tin(II)."}, "notes": ["The parameters are for atoms at rest. Velocities are for the γ ray of 23.87 keV. The splitting has the sign of eQVzz, for the excited level's tabulated quadrupole moment Q of −132 mb (Stone, IAEA, INDC(NDS)-0833, 2021). A site's number counts its element's sites in the structure's order.", "The isomer shift is against CaSnO₃ or SnO₂, from the density at the nucleus by a straight line that is fitted to the measured shifts of 27 sites. How well it ranks similar crystals hasn't been tested.", "Spin–orbit coupling is left out, which can move the gradients at and beside Sn. In our tests it moved some heavy elements' by next to nothing, and Bi's in Bi₂Se₃ by over half.", "The remaining notes are on the crystal's structure and ground state.", "The gap in r²SCAN is typically 20 to 30% too narrow, by our tests."], "values": {"sites": {"Sn1": {"isomer_shift_mm_per_s": 0.04, "quadrupole_splitting_mm_per_s": -0.56, "Vzz_1e21_V_per_m2": 6.77, "asymmetry": 0.2, "Vzz_axis": "at 87° to its shortest bond (to O)"}, "Sn2": {"isomer_shift_mm_per_s": 0.06, "quadrupole_splitting_mm_per_s": 0.42, "Vzz_1e21_V_per_m2": -4.76, "asymmetry": 0.67, "Vzz_axis": "at 43° to its shortest bond (to O)"}, "Sn3": {"isomer_shift_mm_per_s": 0.03, "quadrupole_splitting_mm_per_s": -0.53, "Vzz_1e21_V_per_m2": 6.33, "asymmetry": 0.19, "Vzz_axis": "at 89° to its shortest bond (to O)"}, "Sn4": {"isomer_shift_mm_per_s": 0.04, "quadrupole_splitting_mm_per_s": -0.48, "Vzz_1e21_V_per_m2": 5.41, "asymmetry": 0.61, "Vzz_axis": "at 56° to its shortest bond (to O)"}, "Sn5": {"isomer_shift_mm_per_s": 0.06, "quadrupole_splitting_mm_per_s": 0.43, "Vzz_1e21_V_per_m2": -4.92, "asymmetry": 0.53, "Vzz_axis": "at 36° to its shortest bond (to O)"}}, "mean_isomer_shift_mm_per_s": 0.05}, "structure": {"cell": {"a": 4.732, "b": 5.679, "c": 13.373, "alpha": 78.88, "beta": 89.95, "gamma": 89.94}, "sites": [["Ti", "2i", 0, 0.3982, 0.8014], ["Sn", "1a", 0, 0, 0], ["Sn", "1e", 0.5, 0.5, 0], ["Sn", "2i", 0, 0.7963, 0.6016], ["Sn", "2i", 0.4977, 0.3003, 0.6025], ["Sn", "2i", 0.4998, 0.1015, 0.1995], ["O", "2i", 0.1895, 0.3236, 0.9343], ["O", "2i", 0.1914, 0.5253, 0.3325], ["O", "2i", 0.1911, 0.7026, 0.7435], ["O", "2i", 0.1907, 0.9063, 0.142], ["O", "2i", 0.1909, 0.1184, 0.5399], ["O", "2i", 0.2937, 0.2161, 0.7413], ["O", "2i", 0.2939, 0.4177, 0.1385], ["O", "2i", 0.3067, 0.6175, 0.5387], ["O", "2i", 0.3121, 0.0229, 0.3395], ["O", "2i", 0.3115, 0.8219, 0.9409]], "relaxed_in": "r²SCAN", "starting_structure": "a calculated one from the Materials Project"}, "ground_state": {"method": "r²SCAN", "program": "dft", "energy_above_hull_meV_per_atom": 21, "magnetic_order": "none"}, "notes_on_the_results": {"notes": ["By Löwdin's projections, Sn1's valence shell holds 0.80 s and 1.43 p electrons, of which the p orbital along the axis of Vzz holds 0.46 electrons, and the two across it 0.48 each on average; Sn3's valence shell holds 0.80 s and 1.43 p electrons, of which the p orbital along the axis of Vzz holds 0.46 electrons, and the two across it 0.48 each on average; Sn4's valence shell holds 0.80 s and 1.43 p electrons, of which the p orbital along the axis of Vzz holds 0.46 electrons, and the two across it 0.49 each on average. These counts move charge from anions to cations, so they compare only between sites with like neighbours, and to about 0.03 electron. In our tests an imbalance of under 0.2 electron followed the gradient poorly. In a few test crystals an s electron was worth about +3.6 mm/s of shift, and a p electron −0.4."]}, "run_times": {"this_property": ["r²SCAN single point with electric field gradients (30 atoms, 112 k-points): 25 s on 16 vCPUs (AMD EPYC).", "r²SCAN single point (30 atoms, 112 k-points): 33 s on 16 vCPUs (AMD EPYC).", "Together these used 15 vCPU-minutes."]}}